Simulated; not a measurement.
{"formula": "KLi2CeSb2", "space_group": "P-3m1", "property": "magnetic ground state among collinear orders", "method": {"name": "r²SCAN+rVV10", "program": "dft", "known_error": "On compounds of Ce, Yb and the actinides in our tests, it told rightly whether a magnet has a net moment or is an antiferromagnet in 29 of 41, and gave moments to 30 of 43 that have no magnetic order. Its competing phases and elements may have used any of our builds. Put on one zero, their energies agreed within 0.13 meV per atom in nine of ten, but about one magnetic run in fifty ended in another state."}, "notes": ["The moments are spins alone, and a site's is that within a sphere whose radius is about 0.4 of its atom's shortest bond.", "The values with spin–orbit coupling rest on a further run, with no atom moved and the spins started along c. All the others leave it out. A small change in Ce's spin doesn't show that the coupling matters little.", "r²SCAN leaves the 4f electron of trivalent Ce at the Fermi level, which can make an insulator a metal. A partly filled 4f shell has several states in r²SCAN, and a calculation can end in one that is up to 0.1 eV per atom above the lowest.", "In our tests on intermetallic compounds and pnictides of trivalent Ce, HSE06 narrowed the gap in over a third, and widened it in most others. So the gap in r²SCAN+rVV10 can be too wide as well as too narrow.", "The nearest spins form triangles, whose three spins can't all be opposed. So a non-collinear order, which this search leaves out, may be lower.", "The moment on Ce is the spin alone, without the orbital moment, which opposes the spin and is usually larger."], "caution": "Some of these results are doubtful; see the notes after them.", "values": {"magnetic_order": "antiferromagnetic", "kind_of_order_is_decided_in_this_method": true, "net_moment_μB_per_formula_unit": 0.0, "site_moments_μB": {"Ce": [1.06, -1.06]}, "with_spin_orbit": {"sizes_of_spin_moments_μB": {"Ce": 1.04}}, "without_it_on_the_same_k_points": {"sizes_of_spin_moments_μB": {"Ce": 1.06}}, "list_of_orders": [{"order": "the ground state's order (spins opposed in 2/3 of the Ce–Ce pairs at 4.74 Å and none at 8.76 Å)", "energy_meV_per_magnetic_atom": -1.6}, {"order": "spins opposed in 2/3 of the Ce–Ce pairs at 4.74 Å and all at 8.76 Å", "energy_meV_per_magnetic_atom": -1.6}, {"order": "spins opposed in none of the Ce–Ce pairs at 4.74 Å and all at 8.76 Å", "energy_meV_per_magnetic_atom": -0.2}, {"order": "parallel spins", "energy_meV_per_magnetic_atom": 0}]}, "structure": {"cell": {"a": 4.736, "c": 8.761}, "sites": [["K", "1a", 0, 0, 0], ["Li", "2d", "1/3", "2/3", 0.2589], ["Ce", "1b", 0, 0, 0.5], ["Sb", "2d", "1/3", "2/3", 0.711]], "relaxed_in": "r²SCAN+rVV10", "starting_structure": "a calculated one, made by putting other elements into a structure from the Materials Project or the Crystallography Open Database and relaxing it with the learned potential PET-OMat"}, "ground_state": {"method": "r²SCAN+rVV10", "program": "dft", "energy_above_hull_meV_per_atom": 0}, "notes_on_the_results": {"notes": ["By their coarse meshes of k-points, the list's energies can be several meV off.", "Spins are opposed in 2/3 of the Ce–Ce pairs at 4.74 Å. The spins form alternating (100) layers, 4.1 Å apart.", "This is the lowest state found from five collinear starts. The list's distances and energies, per Ce, are from rougher runs with fewer k-points, on the structure relaxed from parallel spins. With the full k-points, and relaxed only where that promised a gain, this state lies 1.6 meV per Ce below parallel spins. Relaxing this order promised next to no gain, so its structure is the one to which the parallel start relaxed. The list leaves out the state without moments, which lies at +612."]}}